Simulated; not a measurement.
{"formula": "USi3", "space_group": "Pm-3m", "property": "relaxed structure and ground state", "method": {"name": "PBEsol", "program": "dft", "in_general": "The crystal is relaxed with density functional theory in a plane-wave PAW code, using PBEsol, a GGA functional, with spin. DFT starts from a learned potential's guess (PET-MAD or PET-OMat) where that lies near the starting structure, and from the starting structure too where the guess goes far. A few collinear magnetic orders are tried wherever a moment survives, and the relaxation keeps the starting symmetry unless such an order lowers it. All this is at 0 K, for perfectly ordered crystals, without zero-point energy, spin–orbit coupling, a Hubbard U or long-range dispersion forces.", "caveats": ["Spin–orbit coupling, which is left out, splits the 5f bands of uranium, and DFT can miss strong correlation in them, so the real states at the Fermi level may be quite different."]}, "notes": ["Uranium has no stable isotope, so this crystal is radioactive."], "structure": {"cell": {"a": 3.985}, "sites": [["U", "1a", 0, 0, 0], ["Si", "3c", 0, 0.5, 0.5]], "relaxed_in": "PBEsol", "starting_structure": "a measured one from the Crystallography Open Database", "before_relaxation": {"space_group": "Pm-3m", "cell": {"a": 4.036}, "sites": [["U", "1a", 0, 0, 0], ["Si", "3c", 0, 0.5, 0.5]]}}, "values": {"volume_Å3_per_atom": 15.82, "density_g_per_cm3": 8.46, "formation_energy_eV_per_atom": -0.436, "band_gap_eV": 0.0, "magnetic_order": "none"}, "measured": ["Measured at an unlisted temperature: a = 4.036 Å (Fiz.-Khim. Splavov Tugoplavkikh Soedin. Toriem Uranom, page 123, 1972; COD 1539619). The relaxed volume is 3.7% smaller."], "notes_on_the_results": {"notes": ["Relaxed USi₃: space group Pm-3m, 4 atoms in the primitive cell, 15.82 Å³ per atom, 8.46 g/cm³", "Neighbours: U has 12 Si at 2.82 Å [cuboctahedron]. Si has 4 U at 2.82 Å and 8 Si at 2.82 Å [cuboctahedron]. The shortest U–U distance is 3.98 Å.", "Formation energy: −0.436 eV per atom, from α-U (space group Cmcm) and Si (space group Fd-3m).", "Magnetism: no moments. No lower state came from starting with parallel or opposed spins.", "Band gap (PBEsol): none, so it is a metal. The density of states at the Fermi level, averaged over about 0.1 eV, is 0.77 per eV per atom. Spin–orbit coupling, which is left out, splits the 5f bands of uranium, and DFT can miss strong correlation in them, so the real states at the Fermi level may be quite different."]}, "run_times": {"this_calculation": ["PBEsol single point, 9 runs: from 1 s (4 atoms, 500 k-points, light settings) to 12 s (8 atoms, 432 k-points, spin-polarised, light settings) on 4 vCPUs (Intel Xeon), summing to 43 s.", "PBEsol relaxation, 2 runs (4 atoms): 9 s (686 k-points, 6 steps) and 15 s (3,456 k-points, 4 steps) on 4 vCPUs (Intel Xeon).", "PBEsol single point with band energies (4 atoms, 686 k-points, bands at 140 k-points): 3 s on 4 vCPUs (AMD EPYC).", "Together these used 4.7 vCPU-minutes."]}}